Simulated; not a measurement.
{"formula": "AcCdPO", "space_group": "P4/nmm", "property": "orbital make-up of the electronic states", "method": {"name": "r²SCAN, with Löwdin's projections of the states", "program": "our DFT code", "known_error": "In our tests on 61 crystals, our DFT code and VASP agreed within 0.05 eV on a centre and 1 point on a share nine times in ten, but another choice of orbitals often changes a share by 10 to 60% of itself, and typically moves a centre by 0.1 eV, or by 0.3 for an early metal's d and 0.7 for a metal's p."}, "notes": ["Our DFT code projects the states on free atoms' orbitals, made orthogonal by Löwdin's method, and our own script averages over energy, so counts and shares are approximate.", "A shell's centre is the mean energy of the middle 80% of its filled states, over all its element's atoms, and its marks are the means around their 10% and 90% points. Its count includes its share of the bonds, so a formally empty shell has one too.", "What a shell has below the lowest energy that is counted, as in the 2s bands of N, O and F, is left out, so its count can be short.", "In our tests against measurement (in arXiv:1505.05245 and arXiv:2007.11150), r²SCAN put the d states of Zn and Cd 1.6 to 3.2 eV too high.", "Energies are from the valence-band top, and states are counted down to −12 eV, or −17 for Cd 4d. A shell may have gaps between its marks, so its centre is a mean and needn't be a level. Weight in a distant band can pull a mark far out, and the centre too.", "The shares of the highest filled and the lowest empty state are means over any states that are degenerate with them. Those within 0.3 eV can differ, since a flatter band nearby can outweigh that state.", "The d shell of Ac is wide enough to take in part of the neighbours' states, so its weight in the filled states can be too high.", "The f shell of Ac is empty in the free atom, so its count is mixed in from other states, and its weight in the filled states depends much on the projection.", "r²SCAN puts the empty f levels of Ac too low, so their share of the lowest empty states can be too high.", "The values leave out spin–orbit coupling.", "The remaining notes are on the crystal's structure and ground state.", "The gap in r²SCAN is typically 20 to 30% too narrow, by our tests."], "caution": "Some of these results are doubtful; see the notes after them.", "values": {"filled_shells": {"Ac 6d": {"electrons_per_atom": 1.3, "centre_eV": -3.48, "lower_mark_eV": -7.1, "upper_mark_eV": -1.8}, "Ac 5f": {"electrons_per_atom": 0.5, "centre_eV": -2.88, "lower_mark_eV": -6.8, "upper_mark_eV": -1.1}, "Cd 4d": {"electrons_per_atom": 10.0, "centre_eV": -8.86, "lower_mark_eV": -9.7, "upper_mark_eV": -8.3}, "P 3p": {"electrons_per_atom": 4.3, "centre_eV": -2.1, "lower_mark_eV": -4.9, "upper_mark_eV": -0.7}, "O 2p": {"electrons_per_atom": 4.6, "centre_eV": -3.13, "lower_mark_eV": -3.8, "upper_mark_eV": -2.2}}, "shares_within_0.3_eV_of_the_valence_band_top_percent": {"P 3p": 83, "O 2p": 4, "Cd 4d": 4, "Ac 6d": 4, "Ac 5f": 3, "the rest": 3}, "shares_within_0.3_eV_of_the_conduction_band_bottom_percent": {"Ac 6d": 20, "Ac 5f": 9, "P 3p": 5, "O 2p": 1, "Cd 4d": 1, "the rest": 64}, "shares_of_the_highest_filled_state_percent": {"P 3p": 84, "O 2p": 6, "Cd 4d": 4, "Ac 6d": 3, "Ac 5f": 1, "the rest": 2}, "shares_of_the_lowest_empty_state_percent": {"Ac 6d": 25, "Ac 5f": 12, "Cd 4d": 1, "the rest": 62}}, "structure": {"origin_choice": 2, "cell": {"a": 4.264, "c": 9.367}, "sites": [["Ac", "2c", 0.25, 0.25, 0.3653], ["Cd", "2a", 0.75, 0.25, 0], ["P", "2c", 0.25, 0.25, 0.8241], ["O", "2b", 0.75, 0.25, 0.5]], "relaxed_in": "r²SCAN", "starting_structure": "a calculated one from the Alexandria database"}, "ground_state": {"method": "r²SCAN", "program": "our DFT code", "energy_above_hull_meV_per_atom": 0, "magnetic_order": "none"}, "notes_on_the_results": {"notes": ["The rest of the states lies in shells that aren't named, such as most elements' outer s, or in no orbital, as between the atoms. At the conduction-band bottom it is so large that the named shells are a poor description. Most metals' empty p shells aren't projected on, so their neighbours' counts and shares take in part of that weight."]}, "run_times": {"this_property": ["Our DFT code, r²SCAN single point with density of states (8 atoms, 108 k-points, 1,014-point k-mesh for the density of states): 5 s on 16 vCPUs (AMD EPYC)."]}}